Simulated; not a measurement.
{"formula": "RbH2SBr", "space_group": "Pmma", "property": "Bader charges", "method": {"name": "r²SCAN+rVV10, with Bader's analysis of the density", "program": "our DFT code", "known_error": "In our tests on over 100 crystals, our DFT code's and VASP's mean charges of an element differed by 0.01 e in the median, and by about 0.3 e at most, in perchlorates, where our DFT code's match a calculation with all the electrons."}, "notes": ["A Bader charge is not an oxidation state: in a salt it's usually smaller, and in an alloy it also counts how the atoms share the space.", "Our own script averages the atoms' charges, and gives any maximum of the density on a bond between two like atoms of a non-metal or metalloid to those atoms.", "The remaining notes are on the crystal's structure and ground state.", "The gap in r²SCAN+rVV10 is typically 20 to 30% too narrow, by our tests."], "caution": "The crystal's structure or ground state is in some doubt; see the notes after the results.", "values": {"mean_charges_e": {"Rb": 0.85, "H": 0.05, "S": -0.17, "Br": -0.78}, "mean_basin_volumes_Å3": {"Rb": 29.1, "H": 6.4, "S": 33.8, "Br": 43.4}}, "structure": {"cell": {"a": 9.423, "b": 4.913, "c": 5.766}, "sites": [["Rb", "2a", 0, 0, 0], ["H", "4k", 0.25, 0.2008, 0.3922], ["S", "2e", 0.25, 0, 0.5543], ["Br", "2f", 0.25, 0.5, 0.0406]], "relaxed_in": "r²SCAN+rVV10", "starting_structure": "a calculated one, made by putting other elements into a structure from the Materials Project or the Crystallography Open Database and relaxing it with the learned potential PET-OMat"}, "ground_state": {"method": "r²SCAN+rVV10", "program": "our DFT code", "energy_above_hull_meV_per_atom": 33, "magnetic_order": "none"}, "notes_on_the_results": {"notes": ["The basins leave out 11% of the cell, where the density is under 0.001 electrons per bohr³.", "The remaining notes are on the crystal's structure and ground state.", "The crystal's relaxation moved far from the starting structure."]}, "run_times": {"this_property": ["Our DFT code, r²SCAN+rVV10 single point with Bader charges (10 atoms, 144 k-points): 25 s on 4 vCPUs (Intel Xeon)."]}}